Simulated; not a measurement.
{"formula": "Cs2LiYBi2", "space_group": "Ibam", "property": "effective masses", "method": {"name": "r²SCAN+rVV10 without spin–orbit coupling or phonons, as the bare bands' conductivity masses, averaged over each edge's carriers at 300 K", "program": "The DFT code and BoltzTraP2 26.3.1", "known_error": "Without spin–orbit coupling, masses in compounds of Tl, Pb, Bi, Po or At can be far off, and in our tests on two lead chalcogenides were about four times the measured ones or more."}, "notes": ["A carrier's mass is the harmonic mean over directions.", "The distance to the next band is the least at one k-point, among the states within 0.1 eV of the edge.", "Spin–orbit coupling on its heavy atoms can change the masses markedly.", "Coordinates of k are in the reciprocal axes of the conventional cell.", "The remaining notes are on the crystal's structure and ground state.", "Without spin–orbit coupling, the gap in r²SCAN+rVV10 of a compound of Pb, Bi or Po can be far wider than the real one, as it is in PbTe and Bi₂Te₃.", "With spin–orbit coupling a gap in r²SCAN+rVV10 is usually too narrow, so it needn't be nearer the real one than the gap without."], "caution": "Some of these results are doubtful; see the notes after them.", "values": {"electron_mass_mₑ": 1.7, "electron_masses_by_direction_mₑ": {"along c": 0.9, "along a": 1.6, "along b": 13}, "electron_density_of_states_mass_mₑ": 2.7, "effective_density_of_conduction_states_at_300_K_per_cm3": 1.1e+20, "conduction_bottom_at": "near k = (0.5, 0, 0)", "distance_to_the_next_conduction_band_eV": 0.04, "hole_mass_mₑ": 0.84, "hole_masses_by_direction_mₑ": {"along a": 0.5, "along c": 0.69, "along b": 9.5}, "hole_density_of_states_mass_mₑ": 1.5, "effective_density_of_valence_states_at_300_K_per_cm3": 4.6e+19, "valence_top_at": "near k = (0.5, 0, 0)", "distance_to_the_next_valence_band_eV": 0.47}, "structure": {"cell": {"a": 7.44, "b": 17.431, "c": 7.544}, "sites": [["Cs", "8j", 0.2214, 0.1794, 0], ["Li", "4a", 0, 0, 0.25], ["Y", "4b", 0.5, 0, 0.25], ["Bi", "8j", 0.2474, 0.4089, 0]], "relaxed_in": "r²SCAN+rVV10", "starting_structure": "a guess, made by putting other elements into another crystal's structure, and relaxing or resizing it with learned potentials"}, "ground_state": {"method": "r²SCAN+rVV10", "program": "dft", "energy_above_hull_meV_per_atom": 14, "magnetic_order": "none"}, "notes_on_the_results": {"notes": ["HSE06 puts the conduction bottom at Γ, so the electrons' masses may differ from these.", "The remaining notes are on the crystal's structure and ground state.", "The crystal lies 14 meV per atom above another structure of this formula, one from our own calculations in space group P4_2/nmc."]}, "run_times": {"this_property": ["r²SCAN+rVV10 single point with band energies, 5 runs (12 atoms, 3×3×3 k-mesh): from 8 s (bands at 26 k-points) to 35 s (bands at 320 k-points) on 16 vCPUs (Intel Xeon), summing to 1.9 min.", "r²SCAN+rVV10 single point with band energies (12 atoms, 3×3×3 k-mesh, bands at 2 k-points): 7 s on 4 vCPUs (Intel Xeon).", "BoltzTraP2, band interpolation and Boltzmann transport (12 atoms, 4 bands, 405 irreducible k-points): 3 s on 4 vCPUs (AMD EPYC).", "Together these used 32 vCPU-minutes."]}}